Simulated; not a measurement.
{"series": "Capture at the levels of v_C–H_i in 4H-SiC", "what_changes": "the charge", "about": "These values are gathered from the members' own records, and the series may have further members that aren't given here. A pair of members is compared in the methods that have both. The methods disagree on it if two put it in opposite orders, each by more than any stated margin, and it's otherwise too close to tell if one is within that margin. Signs are counted likewise. A percentage is null where the mean size is within the margin. Agreement between methods doesn't show that they're right.", "quantities": [{"quantity": "the level above the valence band, in eV", "methods_and_checks": ["DFT, in supercells of 120 to 224 sites, with the screened hybrid HSE06, r²SCAN with 1/ε∞ of exact exchange (DD-r²SCAN), the middle-range hybrid HISS and plain r²SCAN. Each has its own band edges and its own curves, along the line between the two charges' minima. A small v is a vacancy. HSE06's levels passed their lab check, missing 55 measured ones, mostly in Si, Ge and GaN, by 0.13 eV on average (10% of the gap), while HISS's and r²SCAN's failed it. HSE06's differences within a host missed by 0.14 eV, nearly their own mean size, its only three in oxides were about 0.4 eV too shallow, and no gate oxide or silicon nitride was checked."], "members": [{"member": "(+3/+2)", "note": "It lies on the hexagonal site of C. +2 is never the stable charge. Its own record has further notes.", "HSE06": 0.86, "DD-r²SCAN": 0.93, "HISS": 1.18}, {"member": "(+1/0)", "note": "It lies on the quasi-cubic site of C.", "HSE06": 1.97, "DD-r²SCAN": 2.06, "HISS": 2.29, "r²SCAN": 1.54}, {"member": "(0/-1)", "note": "It lies on the quasi-cubic site of C.", "HSE06": 2.6, "DD-r²SCAN": 2.82, "r²SCAN": 2.23}]}, {"quantity": "the mean of the two charges' relaxation energies, in eV", "methods_and_checks": ["DFT, in supercells of 120 to 224 sites, with the screened hybrid HSE06, r²SCAN with 1/ε∞ of exact exchange (DD-r²SCAN), the middle-range hybrid HISS and plain r²SCAN. Each has its own band edges and its own curves, along the line between the two charges' minima. A small v is a vacancy. These missed their lab check: 20 in HSE06, mostly in GaN, were too large by 0.17 eV on average (53% of their mean), as an offset and not a factor, though changes within a host were good to 28%."], "members": [{"member": "(+3/+2)", "note": "It lies on the hexagonal site of C. +2 is never the stable charge. Its own record has further notes.", "HSE06": 0.69, "DD-r²SCAN": 0.73, "HISS": 0.75}, {"member": "(+1/0)", "note": "It lies on the quasi-cubic site of C.", "HSE06": 0.43, "DD-r²SCAN": 0.45, "HISS": 0.49, "r²SCAN": 0.42}, {"member": "(0/-1)", "note": "It lies on the quasi-cubic site of C.", "HSE06": 0.44, "DD-r²SCAN": 0.46, "r²SCAN": 0.44}]}, {"quantity": "the classical barrier to capturing an electron, in eV, where the level is in the gap and the curves give one under 2.5", "methods_and_checks": ["DFT, in supercells of 120 to 224 sites, with the screened hybrid HSE06, r²SCAN with 1/ε∞ of exact exchange (DD-r²SCAN), the middle-range hybrid HISS and plain r²SCAN. Each has its own band edges and its own curves, along the line between the two charges' minima. A small v is a vacancy. These missed their lab check: half of 16 in HSE06 were 0.12 to 2.3 eV where the measured activation energy is under 0.09, so a high one doesn't show that the real capture is slow."], "members": [{"member": "(+3/+2)", "note": "It lies on the hexagonal site of C. +2 is never the stable charge. Its own record has further notes. HSE06's is not found, as the level stops moving."}, {"member": "(+1/0)", "note": "It lies on the quasi-cubic site of C. HSE06's and r²SCAN's rest on an extended curve."}, {"member": "(0/-1)", "note": "It lies on the quasi-cubic site of C.", "HSE06": 0.01, "DD-r²SCAN": 0.05, "r²SCAN": 0.0}]}, {"quantity": "the classical barrier to capturing a hole, in eV, where the level is in the gap and the curves give one under 2.5", "methods_and_checks": ["DFT, in supercells of 120 to 224 sites, with the screened hybrid HSE06, r²SCAN with 1/ε∞ of exact exchange (DD-r²SCAN), the middle-range hybrid HISS and plain r²SCAN. Each has its own band edges and its own curves, along the line between the two charges' minima. A small v is a vacancy. These missed their lab check: half of 16 in HSE06 were 0.12 to 2.3 eV where the measured activation energy is under 0.09, so a high one doesn't show that the real capture is slow."], "members": [{"member": "(+3/+2)", "note": "It lies on the hexagonal site of C. +2 is never the stable charge. Its own record has further notes.", "HSE06": 0.04, "DD-r²SCAN": 0.06, "r²SCAN": 0.03}, {"member": "(+1/0)", "note": "It lies on the quasi-cubic site of C."}, {"member": "(0/-1)", "note": "It lies on the quasi-cubic site of C. HSE06's is over 2.5. r²SCAN's rests on an extended curve."}]}]}